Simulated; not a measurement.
{"formula": "Sc6IrSn2", "space_group": "P-62m", "property": "orbital make-up of the electronic states", "method": {"name": "r²SCAN, with Löwdin's projections of the states", "program": "our DFT code", "known_error": "In our tests on 61 crystals, our DFT code and VASP agreed within 0.05 eV on a centre and 1 point on a share nine times in ten, but another choice of orbitals often changes a share by 10 to 60% of itself, and typically moves a centre by 0.1 eV, or by 0.3 for an early metal's d and 0.7 for a metal's p."}, "notes": ["Our DFT code projects the states on free atoms' orbitals, made orthogonal by Löwdin's method, and our own script averages over energy, so counts and shares are approximate.", "A shell's centre is the mean energy of the middle 80% of its filled states, over all its element's atoms, and its marks are the means around their 10% and 90% points. Its count includes its share of the bonds, so a formally empty shell has one too.", "Energies are from the Fermi level, and states are counted down to −12 eV, or −17 for Sc 3d, Sn 5s and Sn 5p. A shell may have gaps between its marks, so its centre is a mean and needn't be a level. Weight in a distant band can pull a mark far out, and the centre too.", "Densities of states are of both spins, and are converged to about 5%, except beside narrow peaks and in dips. Those at the Fermi level are averaged over about 0.1 eV, so beside a steep edge they take in its tail.", "The rest of the states lies in shells that aren't named, such as most elements' outer s, or in no orbital, as between the atoms. Most metals' empty p shells aren't projected on, so their neighbours' counts and shares take in part of that weight.", "The d shell of Sc is wide enough to take in part of the neighbours' states, so its weight in the filled states and at the Fermi level can be too high.", "These states are calculated without spin–orbit coupling, which would split Ir 5d and Sn 5p."], "caution": "The crystal's structure or ground state is in some doubt; see the notes after the results.", "structure": {"cell": {"a": 7.821, "c": 3.836}, "sites": [["Sc", "3f", 0.392, 0, 0], ["Sc", "3g", 0.7588, 0, 0.5], ["Ir", "1a", 0, 0, 0], ["Sn", "2d", "1/3", "2/3", 0.5]], "relaxed_in": "r²SCAN", "starting_structure": "a calculated one from the Alexandria database"}, "values": {"filled_shells": {"Sc 3d": {"electrons_per_atom": 1.8, "centre_eV": -1.62, "lower_mark_eV": -4.0, "upper_mark_eV": -0.2}, "Ir 5d": {"electrons_per_atom": 8.1, "centre_eV": -3.02, "lower_mark_eV": -3.6, "upper_mark_eV": -2.2}, "Sn 5s": {"electrons_per_atom": 1.4, "centre_eV": -7.68, "lower_mark_eV": -8.5, "upper_mark_eV": -5.1}, "Sn 5p": {"electrons_per_atom": 3.4, "centre_eV": -2.35, "lower_mark_eV": -3.9, "upper_mark_eV": -0.8}}, "states_at_the_fermi_level_per_eV_per_atom": 0.68, "mean_states_per_eV_per_atom_in_ranges_from_the_fermi_level": {"−1.5 to 0 eV": 0.67, "−0.3 to 0 eV": 0.78, "0 to 0.3 eV": 0.73, "0 to 1.5 eV": 0.95}, "shares_at_the_fermi_level_percent": {"Sc 3d": 77, "Sn 5p": 9, "Ir 5d": 4, "the rest": 10}, "states_at_the_fermi_level_per_eV_per_atom_of_its_element": {"Sc 3d": 0.78, "Ir 5d": 0.23, "Sn 5s": 0.009, "Sn 5p": 0.28}}, "ground_state": {"method": "r²SCAN", "program": "our DFT code", "energy_above_hull_meV_per_atom": 37, "magnetic_order": "ferromagnetic"}, "notes_on_the_results": {"notes": ["Within 1.5 eV of the Fermi level the density of states, per eV and atom and averaged over about 0.1 eV, is highest (1.26) at +0.45 eV. Within 1.5 eV of the Fermi level it is lowest (0.26) at −1.30 eV.", "The remaining notes are on the crystal's structure and ground state.", "DFT often gives a metal weak moments that the real one lacks, so this one's may not be real."]}, "run_times": {"this_property": ["Our DFT code, r²SCAN single point with density of states (9 atoms, 324 k-points, 1,700-point k-mesh for the density of states, spin-polarised): 62 s on 16 vCPUs (AMD EPYC)."]}}